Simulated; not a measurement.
{"formula": "NiPd4AlP", "space_group": "P4/mmm", "property": "electric field gradients and quadrupole couplings", "method": {"name": "r²SCAN", "program": "our DFT code", "known_error": "In our tests on 74 crystals, 83 quadrupole couplings of various elements lay typically 10% from the measured ones, and within 25% four times in five, though small ones can be far off."}, "notes": ["The gradients are for atoms at rest. Vzz is the tensor's principal value of largest size. A coupling is the size of eQVzz/h, for the isotope's tabulated quadrupole moment Q (Stone, IAEA, INDC(NDS)-0833, 2021).", "The gradient at Ni is less sure than the known error says. In our repeats of gradients over 0.3 × 10²¹ V/m² that passed our other checks, our DFT code's and VASP's sizes differed by over a quarter at 17 of 48 sites of Ni and 12 of 44 of Ir, against 4% of all others."], "caution": "Some of these results are doubtful; see the notes after them.", "structure": {"cell": {"a": 3.882, "c": 6.518}, "sites": [["Ni", "1a", 0, 0, 0], ["Pd", "4i", 0, 0.5, 0.2768], ["Al", "1c", 0.5, 0.5, 0], ["P", "1b", 0, 0, 0.5]], "relaxed_in": "r²SCAN", "starting_structure": "a calculated one from the Open Quantum Materials Database"}, "values": {"sites": {"Ni": {"Vzz_1e21_V_per_m2": -2.74, "asymmetry": 0.0, "isotope": "61Ni", "quadrupole_coupling_size_MHz": 10.7, "highest_NQR_line_MHz": 5.37}, "Pd": {"Vzz_1e21_V_per_m2": null}, "Al": {"Vzz_1e21_V_per_m2": -0.68, "asymmetry": 0.0, "Vzz_axis": "along c", "isotope": "27Al", "quadrupole_coupling_size_MHz": 2.4, "highest_NQR_line_MHz": 0.721}, "P": {"Vzz_1e21_V_per_m2": 0.66, "asymmetry": 0.0}}}, "ground_state": {"method": "r²SCAN", "program": "our DFT code", "energy_above_hull_meV_per_atom": 67, "magnetic_order": "none"}, "notes_on_the_results": {"notes": ["In 10²¹ V/m², Vzz comes out as −2.77 (asymmetry 0.50) at Pd. That isn't given as a value, since it's what is left of large parts that cancel, on which our codes have disagreed.", "By Löwdin's projections, Al's p orbital along the axis of Vzz holds 0.79 electrons, and the two across it 0.74 each on average. These counts move charge from anions to cations, so they compare only between sites with like neighbours, and to about 0.03 electron. In our tests an imbalance of under 0.2 electron followed the gradient poorly.", "At Ni and P, a coarser mesh of k-points may change the gradient by up to a quarter, or by 0.04 × 10²¹ V/m² where it is small."]}, "run_times": {"this_property": ["Our DFT code, r²SCAN single point with electric field gradients (7 atoms, 4,046 k-points): 12 s on 16 vCPUs (AMD EPYC).", "Our DFT code, r²SCAN single point with electric field gradients (7 atoms, 1,792 k-points): 23 s on 4 vCPUs (AMD EPYC).", "Our DFT code, r²SCAN single point (7 atoms, 968 k-points): 17 s on 4 vCPUs (AMD EPYC).", "Together these used 5.9 vCPU-minutes."]}}